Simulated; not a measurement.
{"formula": "KF5", "space_group": "P1", "property": "a calculation that gave no result", "of": {"calculation": "the phonons' Boltzmann equation", "settings": {"functional": "r2SCAN", "temperature": 300, "grain": 100}}, "method": {"name": "the phonons' Boltzmann equation, for the crystal as relaxed in r²SCAN", "program": "dft"}, "notes": ["The remaining notes are on the crystal's structure and ground state.", "DFT overbinds the F₃⁻ ion. In our test of the free ion, F⁻ and F₂ bind by 1.03 eV in CCSD(T), but by 1.76 in r²SCAN and 1.24 in HSE06. So a crystal that holds it can seem more stable than it is, by about that difference for each ion. In our tests on three salts of Br₃⁻ and I₃⁻, which are measured from the solid halogens, r²SCAN and HSE06 differed by under 0.1 eV, against 0.6 to 0.7 for those of F₃⁻.", "Where the moments lie on non-metals, the gap in r²SCAN can be far narrower than a hybrid functional's.", "r²SCAN can choose the wrong magnetic order, or give one to a crystal that really has none."], "caution": "Some of these results are doubtful; see the notes after them.", "structure": {"cell": {"a": 5.289, "b": 5.31, "c": 7.621, "alpha": 89.63, "beta": 74.96, "gamma": 71.58}, "sites": [["K", "1a", 0, 0, 0], ["K", "1a", 0.0791, 0.4295, 0.4212], ["F", "1a", 0.0366, 0.3459, 0.765], ["F", "1a", 0.1874, 0.4455, 0.9289], ["F", "1a", 0.3247, 0.5357, 0.0759], ["F", "1a", 0.3585, 0.6557, 0.6341], ["F", "1a", 0.4402, 0.7929, 0.4792], ["F", "1a", 0.5131, 0.005, 0.2195], ["F", "1a", 0.5678, 0.0153, 0.8019], ["F", "1a", 0.6545, 0.2516, 0.3193], ["F", "1a", 0.7567, 0.7449, 0.785], ["F", "1a", 0.9663, 0.9799, 0.3694]], "relaxed_in": "r²SCAN", "starting_structure": "a calculated one from the Materials Project"}, "ground_state": {"method": "r²SCAN", "program": "dft", "energy_above_hull_meV_per_atom": 70, "magnetic_order": "ferromagnetic", "kind_of_order_is_decided_in_this_method": false}, "notes_on_the_results": {"notes": ["Those differ slightly, which adds to the error of any difference between the runs, and can by itself fail a check.", "The conductivity isn't settled, since in 46 of the 148 pairs of displaced supercells the electrons settled with other magnetic moments than the crystal's at rest.", "The remaining notes are on the crystal's structure and ground state.", "The crystal's relaxation began in space group I4_1/a with 12 atoms in the primitive cell, and didn't keep that symmetry.", "In the search of magnetic orders, one start lost its moments as it relaxed, and ended about 38 meV per atom below the ground state that is given, in another structure. So the crystal has a lower form."]}, "run_times": {"this_calculation": ["Drawing of randomly displaced supercells: 3 s on 4 vCPUs (AMD EPYC).", "r²SCAN single point, 255 runs (spin-polarised): from 10 s (36 atoms, 2×2×2 k-mesh) to 72 s (60 atoms, 2×2×2 k-mesh) on 16 vCPUs (AMD EPYC), summing to 2.0 h.", "r²SCAN single point, 28 runs (spin-polarised): from 20 s (36 atoms, 4 k-points) to 84 s (36 atoms, 6 k-points) on 4 vCPUs (AMD EPYC), summing to 21 min.", "r²SCAN single point, 17 runs (spin-polarised): from 46 s (36 atoms, 2×2×2 k-mesh) to 12 min (60 atoms, 2×2×2 k-mesh) on 16 vCPUs (AMD EPYC), summing to 87 min.", "Together these used 56 vCPU-hours."]}}